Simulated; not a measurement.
{"material": "amorphous Y₅₇Si₂₉Al₁₄ oxide", "family": "amorphous high-κ oxides", "design": {"base": "Y", "second": "Si", "second_percent": 29, "third": "Al", "third_percent": 14, "fourth": null, "fourth_percent": 0, "nitrogen": 0}, "nominal_atomic_percent": {"Al": 5.29, "O": 62.19, "Si": 10.96, "Y": 21.55}, "method": "One cell of this glass, which learned potentials quenched from the melt and DFT then relaxed. One cell's values scatter about the glass's. Springs kept the hot anions from pairing. So fast a quench leaves more disorder than a real glass has, and the composition may really crystallise or unmix. VASP then calculated the cells in r²SCAN+rVV10 at one k-point, without spin. A cell counts as relaxed if no force is over 0.15 eV/Å. A learned potential proposes how the ions follow a strain or a field, and directions in which it slides are pinned. That can leave one cell's modulus a fifth too high. The moduli are Voigt's averages, an upper bound. Neighbours are counted within 1.32 times the cation's usual distance to its three nearest anions, and their means are over the cations. The mean bond length averages each kind of bond's median. The formation energy is from the elements' crystals and molecules, whose runs had their own cutoff and k-meshes, with no correction. The electrons' responses are plain r²SCAN's. The spectrum is of independent electrons on a finer mesh, with the empty bands raised by HSE06's shift. Tauc's line is fitted where α is 30,000 to 200,000 per cm, and no gap is given where it ends well below the cells' lowest transitions. The index is at 633 nm, from ε∞ in a finite field, with that spectrum's dispersion.", "check_against_measurements": {"summary": "Against measurements on dense films and bulk glasses of oxides and oxynitrides, this method's mean error, and its root-mean-square error in a change, were: density 1% low and 5% (45 cases); Young's modulus 18% low and 21% (29 cases); index 1% high and 3% (34 cases); dielectric constant κ 3% low and 37% (76 cases); Tauc gap 13% low and 23% (31 cases, and 1 with no value). Over amorphous materials of all sorts, they were 1% high and 2% for 50 bond lengths, and 1% high and 13% for 53 coordination numbers. No formation energy or thermal conductivity was compared.", "properties": {"density": {"bar": "met", "least_change_taken_as_resolved": "12%"}, "Young's modulus": {"bar": "missed, with an error in a change of 21% (23% among films), against a bar of 11% and 64% for predicting no change", "least_change_taken_as_resolved": "26%"}, "refractive index": {"bar": "missed, with an error in a change of 4.1% among films, against a bar of 3.5% and 19% for predicting no change", "least_change_taken_as_resolved": "7%"}, "dielectric constant κ": {"bar": "missed, with an error in a change of 37% (45% among films), against a bar of 15% and 90% for predicting no change", "least_change_taken_as_resolved": "57%"}, "Tauc gap": {"bar": "missed, with an error in a change of 23%, against a bar of 9% and 39% for predicting no change", "least_change_taken_as_resolved": "26%"}, "mean bond length": {"bar": "missed, with an error in a change of 2.7% among films, against a bar of 2% and 22% for predicting no change", "least_change_taken_as_resolved": "4%"}, "mean coordination number": {"bar": "missed, with an error in a change of 13% (15% among films), against a bar of 10% and 69% for predicting no change", "least_change_taken_as_resolved": "17%"}}}, "atoms_in_the_cell": {"Al": 5, "O": 61, "Si": 11, "Y": 21}, "density_g_per_cm3": 4.283, "youngs_modulus_gpa": 126.021, "mean_coordination": 5.541, "mean_bond_length_angstrom": 2.118, "formation_energy_ev_per_atom": -3.545, "static_dielectric_constant": 12.642, "refractive_index": 1.823, "tauc_gap_ev": 5.943, "bulk_modulus_gpa": 101.114, "shear_modulus_gpa": 48.759, "electronic_dielectric_constant": 3.253, "hse06_gap_between_levels_at_gamma_ev": 5.518, "failures": [], "structure_from_the_learned_potential": {"cubic_cell_side_angstrom": 10.87, "positions_angstrom": {"Al": [[8.115, 0.922, 10.615], [2.022, 10.749, 8.836], [3.302, 4.318, 3.338], [0.746, 1.931, 2.819], [9.988, 5.657, 9.963]], "O": [[4.638, 1.643, 7.2], [4.506, 10.808, 5.121], [0.763, 6.285, 10.216], [7.082, 0.649, 9.195], [3.174, 5.826, 2.508], [9.479, 4.835, 8.518], [4.545, 5.588, 10.087], [4.276, 1.095, 1.612], [2.805, 7.699, 0.224], [2.443, 7.641, 5.813], [0.635, 3.874, 6.725], [8.508, 7.1, 6.234], [2.996, 0.045, 10.22], [9.015, 7.129, 10.078], [10.406, 5.852, 4.311], [6.457, 10.768, 6.838], [4.996, 8.606, 2.444], [2.442, 2.911, 2.615], [8.728, 10.208, 0.122], [0.48, 6.964, 1.853], [9.53, 4.612, 0.431], [5.857, 4.286, 1.179], [8.593, 4.025, 5.998], [2.321, 4.793, 4.813], [8.48, 1.74, 7.393], [10.669, 2.822, 1.621], [2.19, 1.503, 8.074], [8.089, 3.045, 3.343], [7.117, 5.332, 9.905], [0.586, 8.941, 0.291], [0.313, 7.898, 7.459], [2.255, 8.974, 3.084], [10.71, 8.613, 4.416], [5.048, 6.487, 4.598], [7.657, 5.79, 3.257], [10.808, 1.088, 6.216], [4.952, 3.872, 3.624], [6.702, 0.093, 3.165], [0.615, 3.455, 9.927], [8.596, 10.64, 5.152], [10.525, 0.704, 3.415], [8.54, 9.238, 2.851], [3.191, 2.819, 0.027], [4.876, 7.855, 7.124], [9.329, 2.123, 10.207], [0.268, 10.767, 8.716], [0.325, 3.108, 4.192], [3.292, 3.896, 7.746], [6.767, 1.186, 0.771], [2.649, 6.599, 8.195], [6.862, 7.311, 0.825], [2.542, 9.208, 8.086], [6.362, 2.013, 5.189], [5.843, 3.194, 9.563], [5.146, 9.664, 10.661], [8.655, 9.87, 7.781], [6.816, 8.789, 4.734], [6.677, 7.824, 9.124], [2.583, 2.415, 5.642], [6.023, 4.867, 6.883], [1.686, 0.829, 1.642]], "Si": [[3.192, 2.393, 7.165], [5.45, 0.912, 5.943], [10.298, 3.188, 0.113], [1.95, 7.846, 7.375], [7.392, 6.922, 10.238], [5.745, 4.528, 10.475], [1.404, 3.521, 5.357], [1.214, 7.426, 0.477], [2.898, 1.926, 1.34], [7.639, 10.013, 4.02], [7.73, 0.355, 7.755]], "Y": [[8.784, 7.418, 4.129], [4.361, 7.953, 9.354], [10.783, 2.086, 8.095], [9.487, 4.54, 2.75], [5.401, 6.283, 2.374], [1.515, 6.936, 3.784], [6.714, 4.492, 4.856], [10.05, 5.607, 6.547], [6.133, 2.185, 2.65], [0.056, 9.706, 2.52], [4.113, 5.839, 6.499], [7.487, 3.841, 8.038], [4.35, 8.725, 4.561], [10.466, 9.881, 6.188], [9.957, 9.164, 9.588], [2.536, 4.673, 9.668], [6.73, 9.57, 1.283], [6.944, 8.347, 6.967], [9.143, 1.939, 5.021], [4.977, 1.122, 10.184], [3.315, 9.703, 1.278]]}}, "structure_relaxed_by_dft": {"cubic_cell_side_angstrom": 10.842, "positions_angstrom": {"Al": [[8.108, 0.905, 10.593], [2.012, 10.742, 8.824], [3.293, 4.304, 3.324], [0.741, 1.917, 2.823], [9.962, 5.639, 9.932]], "O": [[4.637, 1.635, 7.205], [4.483, 10.8, 5.103], [0.76, 6.268, 10.177], [7.072, 0.629, 9.177], [3.164, 5.809, 2.486], [9.464, 4.794, 8.497], [4.544, 5.581, 10.067], [4.267, 1.088, 1.605], [2.807, 7.663, 0.229], [2.407, 7.628, 5.806], [0.645, 3.871, 6.719], [8.485, 7.075, 6.219], [2.979, 0.061, 10.212], [8.995, 7.11, 10.041], [10.382, 5.835, 4.311], [6.441, 10.727, 6.816], [4.983, 8.591, 2.434], [2.431, 2.9, 2.608], [8.733, 10.169, 0.128], [0.467, 6.921, 1.843], [9.511, 4.604, 0.433], [5.834, 4.257, 1.181], [8.581, 4.015, 5.979], [2.317, 4.78, 4.798], [8.465, 1.724, 7.367], [10.633, 2.8, 1.627], [2.186, 1.513, 8.066], [8.067, 3.043, 3.326], [7.108, 5.307, 9.881], [0.6, 8.918, 0.295], [0.292, 7.893, 7.47], [2.245, 8.95, 3.08], [10.687, 8.583, 4.396], [5.02, 6.48, 4.578], [7.635, 5.779, 3.236], [10.793, 1.103, 6.191], [4.934, 3.855, 3.636], [6.677, 0.101, 3.17], [0.624, 3.446, 9.911], [8.578, 10.596, 5.15], [10.488, 0.694, 3.42], [8.518, 9.217, 2.838], [3.188, 2.823, 0.022], [4.839, 7.853, 7.092], [9.299, 2.123, 10.177], [0.26, 10.761, 8.697], [0.321, 3.099, 4.183], [3.298, 3.901, 7.723], [6.755, 1.169, 0.77], [2.634, 6.585, 8.18], [6.843, 7.3, 0.818], [2.525, 9.205, 8.067], [6.372, 2.021, 5.204], [5.823, 3.177, 9.525], [5.128, 9.637, 10.62], [8.643, 9.826, 7.757], [6.793, 8.753, 4.715], [6.65, 7.793, 9.087], [2.587, 2.405, 5.631], [6.015, 4.884, 6.869], [1.674, 0.819, 1.644]], "Si": [[3.193, 2.391, 7.157], [5.442, 0.913, 5.933], [10.274, 3.174, 0.119], [1.931, 7.834, 7.372], [7.375, 6.901, 10.204], [5.733, 4.507, 10.447], [1.401, 3.507, 5.346], [1.215, 7.394, 0.476], [2.887, 1.916, 1.328], [7.615, 9.986, 4.013], [7.717, 0.338, 7.734]], "Y": [[8.761, 7.397, 4.115], [4.354, 7.933, 9.331], [10.746, 2.103, 8.072], [9.474, 4.538, 2.742], [5.379, 6.283, 2.356], [1.504, 6.919, 3.777], [6.702, 4.494, 4.843], [10.035, 5.603, 6.54], [6.117, 2.187, 2.637], [0.036, 9.683, 2.494], [4.092, 5.825, 6.477], [7.469, 3.818, 8.007], [4.318, 8.712, 4.554], [10.464, 9.866, 6.158], [9.953, 9.13, 9.544], [2.534, 4.67, 9.65], [6.708, 9.557, 1.274], [6.913, 8.315, 6.94], [9.101, 1.932, 5.002], [4.969, 1.118, 10.145], [3.302, 9.676, 1.275]]}}, "run_times": ["melt and quench on the learned potential PET-MAD-S 1.6 (with VASP's single points, to correct its pressure), 6 runs (98 to 103 atoms): 4,275 to 8,109 s each on 4 vCPUs (AMD EPYC, Intel Xeon).", "r²SCAN+rVV10 relaxation in VASP, 6 runs (98 to 103 atoms): 344 to 2,170 s each on 16 vCPUs (AMD EPYC).", "r²SCAN response to a field in VASP, 4 runs (98 to 103 atoms): 2,035 to 2,442 s each on 16 vCPUs (AMD EPYC, Intel Xeon).", "r²SCAN+rVV10 force constants in VASP, 4 runs (98 to 103 atoms): 468 to 758 s each on 16 vCPUs (AMD EPYC, Intel Xeon).", "r²SCAN+rVV10 elastic constants in VASP, 6 runs (98 to 103 atoms): 618 to 1,063 s each on 16 vCPUs (AMD EPYC).", "HSE06 levels in VASP, 4 runs (98 to 103 atoms): 180 to 297 s each on 16 vCPUs (AMD EPYC).", "r²SCAN optical spectrum in VASP, 4 runs (98 to 103 atoms): 568 to 1,059 s each on 16 vCPUs (AMD EPYC, Intel Xeon)."]}